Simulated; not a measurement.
{"formula": "Ta2FeNi", "space_group": "Amm2", "property": "relaxed structure and formation energy", "method": {"name": "r²SCAN", "program": "dft", "known_error": "On alloys and other crystals with few anions or none in our tests, it missed measured formation enthalpies by 0.05 eV per atom and volumes by 1.5% on average. Its competing phases and elements may have used any of our builds. Put on one zero, their energies agreed within 0.13 meV per atom in nine of ten, but about one magnetic run in fifty ended in another state."}, "notes": ["A learned potential took the relaxation's first steps, and DFT finished it. No distortion of lower symmetry was looked for, except any that an order of spins or orbitals brings, so the crystal may be unstable against one.", "The values with spin–orbit coupling rest on a further run, with no atom moved. All the others leave it out.", "The hull is built from a list of measured and predicted phases of these elements, in the same method. Most of those were relaxed by a learned potential and then loosely by DFT, which in a few left the potential's cell as it was.", "In our tests the cohesive energies of 22 transition metals missed by 0.4 eV per atom on average, and a compound carries its elements' errors in proportion.", "The states at the Fermi level are averaged over about 0.1 eV.", "A label such as Ta1 counts that element's sites, in the structure's order.", "The formation energy is relative to bcc Ta, ferromagnetic bcc Fe and ferromagnetic fcc Ni.", "Our list of phases has no other structure of this formula, so none was compared.", "r²SCAN puts the magnetic metals Cr, Fe and Co too low in energy beside many of their compounds, so one that has been made can seem unstable, most of all where that element is among its competing phases. In our tests, the formation energies of CoSb, Co₂P, Zr₂Co, HfCo₂, FeGe, FeSi and Cr₃Si lay about 0.1 to 0.2 eV per atom above measured ones, but those of Pt's alloys with Cr or Fe (CrPt₃, FePt, FePt₃ and Fe₃Pt) lay about as far below."], "structure": {"cell": {"a": 4.026, "b": 2.972, "c": 9.496}, "sites": [["Ta", "2a", 0, 0, 0], ["Ta", "2b", 0.5, 0, 0.2884], ["Fe", "2a", 0, 0, 0.7386], ["Ni", "2b", 0.5, 0, 0.5625]], "relaxed_in": "r²SCAN", "before_relaxation": {"source": "a calculated one from the Alexandria database", "space_group": "Amm2", "cell": {"a": 4.076, "b": 2.981, "c": 9.563}, "sites": [["Ta", "2a", 0, 0, 0], ["Ta", "2b", 0.5, 0, 0.2899], ["Fe", "2a", 0, 0, 0.739], ["Ni", "2b", 0.5, 0, 0.5635]]}}, "values": {"formation_energy_eV_per_atom": -0.074, "energy_above_hull_meV_per_atom": 124, "cohesive_energy_eV_per_atom": 6.38, "band_gap_eV": 0.0, "states_at_fermi_level_per_eV_per_atom": 0.33, "unenhanced_sommerfeld_coefficient_mJ_per_K2_per_mol_of_atoms": 0.78, "density_g_per_cm3": 13.92, "volume_Å3_per_atom": 14.2, "magnetic_order": "none", "list_of_orders": [{"order": "parallel spins on Fe (0.6 μB on Fe)", "energy_meV_per_magnetic_atom": 0}, {"order": "spins opposed in none of the Fe–Fe pairs at 3.01 Å, all at 3.99 Å and all at 4.97 Å (0.7 μB on Fe)", "energy_meV_per_magnetic_atom": 0.3}, {"order": "spins opposed in none of the Fe–Fe pairs at 3.01 Å, none at 3.99 Å and all at 4.97 Å (0.6 μB on Fe)", "energy_meV_per_magnetic_atom": 1.4}, {"order": "spins opposed in all of the Fe–Fe pairs at 3.01 Å, none at 3.99 Å and half at 4.97 Å (0.6 μB on Fe)", "energy_meV_per_magnetic_atom": 2.1}], "formation_energy_with_spin_orbit_eV_per_atom": -0.083, "band_gap_with_spin_orbit_eV": 0.0, "states_at_fermi_level_with_spin_orbit_per_eV_per_atom": 0.32, "dimensions_of_bonding": 3, "is_polar": true, "nearest_neighbours_Å": {"Ta–Fe": 2.48, "Ta–Ni": 2.57}, "neighbours": {"Ta1": "3 Fe (1 at 2.48 and 2 at 2.71 Å), 4 Ni at 2.57 Å and 6 Ta (2 at 2.97 and 4 at 3.21 Å)", "Ta2": "4 Fe at 2.55 Å, 3 Ni (1 at 2.60 and 2 at 2.61 Å) and 6 Ta (2 at 2.97 and 4 at 3.21 Å)", "Fe": "7 Ta (1 at 2.48, 4 at 2.55 and 2 at 2.71 Å), 2 Ni at 2.62 Å and 2 Fe at 2.97 Å", "Ni": "7 Ta (4 at 2.57, 1 at 2.60 and 2 at 2.61 Å), 2 Fe at 2.62 Å and 2 Ni at 2.97 Å"}, "lowest_mixture_of_other_formulas": [{"formula": "Ta2Ni", "space_group": "I4/mcm", "share_of_atoms": 0.525, "formation_energy_eV_per_atom": -0.253, "structure_is_from": "the Materials Project"}, {"formula": "TaFe2", "space_group": "P6_3/mmc", "share_of_atoms": 0.375, "formation_energy_eV_per_atom": -0.083, "structure_is_from": "the Materials Project"}, {"formula": "TaNi3", "space_group": "I4/mmm", "share_of_atoms": 0.1, "formation_energy_eV_per_atom": -0.341, "structure_is_from": "the Materials Project"}], "energy_above_that_mixture_meV_per_atom": 124}, "notes_on_the_results": {"notes": ["This is the lowest state found from 14 collinear starts. The list's distances and energies, per Fe, are from rougher runs with fewer k-points, on the structure relaxed from parallel spins. With the two compared states relaxed and with the full k-points, this state lies 4.3 meV per Fe below the state whose large Fe spins are parallel. The list leaves out further states, from +2.4 up."]}, "run_times": {"relaxation_and_ground_state": ["The learned potential PET-OMat, first guess at the structure, which DFT may not use (4 atoms): 8 s on 4 vCPUs (AMD EPYC).", "r²SCAN single point, 12 runs: from 9 s (4 atoms, 756 k-points, light settings) to 41 s (8 atoms, 375 k-points, spin-polarised, light settings) on 4 vCPUs, summing to 4.7 min.", "r²SCAN single point, 8 runs (spin-polarised): from 14 s (8 atoms, 480 k-points, light settings) to 67 s (16 atoms, 240 k-points, light settings) on 16 vCPUs (AMD EPYC), summing to 4.8 min.", "r²SCAN relaxation, 11 runs: from 12 s (4 atoms, 648 k-points, spin-polarised, 5 steps) to 81 s (8 atoms, 1,944 k-points, spin-polarised, 5 steps) on 16 vCPUs (AMD EPYC), summing to 6.6 min.", "r²SCAN relaxation (4 atoms, 648 k-points, 6 steps): 17 s on 4 vCPUs (Intel Xeon).", "r²SCAN single point, 3 runs (4 atoms, spin-polarised, light settings): from 65 s (750 k-points) to 81 s (800 k-points) on 4 vCPUs (Intel Xeon), summing to 3.7 min.", "r²SCAN single point with band energies (4 atoms, 756 k-points, bands at 576 k-points): 19 s on 4 vCPUs (AMD EPYC).", "r²SCAN single point with density of states (4 atoms, 3,072 k-points): 33 s on 4 vCPUs (Intel Xeon).", "r²SCAN+SOC single point with density of states (4 atoms, 3,072 k-points): 32 s on 16 vCPUs (AMD EPYC).", "Together these used 3.8 vCPU-hours."]}}